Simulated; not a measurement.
{"material": "amorphous Ga₃₀Sn₆Te₆₄", "family": "infrared chalcogenide glasses", "design": {"base": "Te", "second": "Ga", "second_percent": 30, "third": "Sn", "third_percent": 6, "fourth": null, "fourth_percent": 0}, "nominal_atomic_percent": {"Ga": 30.0, "Sn": 6.0, "Te": 64.0}, "method": "One cell of this glass, which learned potentials quenched from the melt and DFT then relaxed. One cell's values scatter about the glass's. The melts were cooled under a load, which was chosen to bring six trial glasses near their measured densities. So fast a quench leaves more disorder than a real glass has, and the composition may really crystallise or unmix. VASP then calculated the cells in r²SCAN+rVV10 at one k-point, without spin. A cell counts as relaxed if no force is over 0.15 eV/Å. A learned potential proposes how the ions follow a strain or a field, and directions in which it slides are pinned. That can leave one cell's modulus a fifth too high. The moduli are Voigt's averages, an upper bound. Neighbours are counted within 0.4 Å of the sum of their covalent radii but not across four-membered rings, and their means are over the atoms. The mean bond length averages each kind of bond's median. The formation energy is from the elements' crystals and molecules, whose runs had their own cutoff and k-meshes, with no correction. The electrons' responses are plain r²SCAN's. The spectrum is of independent electrons on a finer mesh, with the empty bands raised by HSE06's shift. Tauc's line is fitted where α is 100,000 to 400,000 per cm. The index is at 1550 nm, from that spectrum alone. The index leaves out the defects' absorption, below the Tauc gap or under 0.25 eV in r²SCAN. A nearly gapless cell's index can be a fifth from the others'.", "check_against_measurements": {"summary": "Against measurements on chalcogenide films and glasses, this method's mean error, and its root-mean-square error in a change, were: density 3% low and 4% (32 cases, and 1 with no value); Young's modulus 14% low and 20% (32 cases); index 7% high and 11% (18 cases); dielectric constant κ 4% high and 24% (8 cases, and 2 with no value); Tauc gap 22% low and 29% (27 cases). Over amorphous materials of all sorts, they were 1% high and 2% for 50 bond lengths, and 1% high and 13% for 53 coordination numbers. Between like materials the Tauc gap did no better than predicting no change. There were too few cases to judge dielectric constant κ. No formation energy or thermal conductivity was compared.", "properties": {"density": {"bar": "met", "least_change_taken_as_resolved": "10%"}, "Young's modulus": {"bar": "missed, with an error in a change of 20%, against a bar of 13% and 44% for predicting no change", "least_change_taken_as_resolved": "22%"}, "refractive index": {"bar": "missed, with an error in a change of 11%, against a bar of 3.5% and 22% for predicting no change", "least_change_taken_as_resolved": "13%"}, "mean bond length": {"bar": "missed, with an error in a change of 2.7% among films, against a bar of 2% and 22% for predicting no change", "least_change_taken_as_resolved": "4%"}, "mean coordination number": {"bar": "missed, with an error in a change of 13% (15% among films), against a bar of 10% and 69% for predicting no change", "least_change_taken_as_resolved": "17%"}}, "failed": {"Tauc gap, between like materials": "an error in a change of 29%, against a bar of 9% and 24% for predicting no change"}}, "atoms_in_the_cell": {"Ga": 30, "Sn": 6, "Te": 64}, "density_g_per_cm3": 5.42, "youngs_modulus_gpa": 23.112, "mean_coordination": 3.06, "mean_bond_length_angstrom": 2.721, "formation_energy_ev_per_atom": -0.228, "refractive_index": 3.973, "tauc_gap_ev": 0.625, "bulk_modulus_gpa": 16.261, "shear_modulus_gpa": 9.149, "hse06_gap_between_levels_at_gamma_ev": 0.352, "failures": ["It gave no response to a field. Its gap in r²SCAN is under 0.25 eV, which is too narrow for a finite field."], "structure_from_the_learned_potential": {"cubic_cell_side_angstrom": 14.981, "positions_angstrom": {"Ga": [[7.944, 0.609, 8.394], [12.739, 6.997, 5.276], [2.902, 11.037, 8.174], [14.878, 3.781, 4.199], [9.944, 8.886, 14.249], [6.161, 6.91, 8.992], [1.07, 3.213, 0.458], [1.922, 6.273, 1.858], [0.982, 9.237, 4.383], [7.16, 5.899, 5.392], [14.435, 0.129, 13.556], [12.708, 8.989, 11.39], [4.034, 9.37, 0.368], [7.369, 14.833, 0.493], [5.474, 11.932, 1.673], [10.913, 5.58, 12.193], [3.019, 12.446, 4.726], [14.411, 12.131, 12.482], [10.714, 3.846, 5.562], [13.573, 3.401, 7.156], [8.84, 8.605, 10.427], [4.257, 14.864, 9.495], [14.518, 12.326, 6.647], [3.006, 7.448, 10.956], [9.378, 2.58, 13.836], [11.981, 10.081, 4.86], [11.226, 13.143, 6.849], [6.784, 7.898, 1.554], [6.156, 13.508, 5.639], [11.345, 12.813, 14.229]], "Sn": [[4.877, 3.566, 9.123], [8.574, 3.963, 2.159], [6.226, 1.513, 12.436], [14.945, 4.977, 10.862], [8.644, 13.597, 4.608], [4.669, 2.494, 1.74]], "Te": [[5.685, 7.77, 14.193], [4.687, 13.949, 3.368], [4.001, 11.821, 14.56], [14.769, 5.582, 6.132], [11.031, 5.729, 3.849], [10.407, 3.073, 11.446], [7.87, 1.137, 2.689], [12.167, 8.786, 7.108], [5.074, 5.799, 11.116], [4.937, 6.19, 6.852], [12.42, 6.615, 10.287], [2.207, 2.579, 4.481], [1.986, 13.465, 9.076], [1.247, 6.949, 9.191], [11.34, 2.844, 0.524], [8.1, 3.436, 5.532], [4.868, 0.298, 14.728], [14.851, 10.305, 10.761], [12.769, 12.602, 4.682], [13.578, 8.637, 3.309], [10.618, 10.507, 10.629], [7.227, 3.917, 14.377], [8.659, 7.894, 6.284], [4.759, 11.203, 6.296], [1.494, 8.487, 0.407], [3.828, 10.025, 10.57], [12.577, 8.665, 14.018], [7.896, 2.907, 9.832], [6.44, 9.525, 9.414], [2.583, 7.161, 4.192], [8.762, 6.479, 8.8], [14.744, 2.648, 13.281], [6.159, 5.734, 2.954], [5.836, 13.592, 11.182], [9.178, 11.459, 6.772], [11.89, 5.444, 14.6], [12.931, 2.103, 4.901], [2.533, 3.862, 7.487], [3.454, 1.863, 11.015], [9.417, 10.157, 4.172], [9.383, 8.161, 1.675], [1.464, 11.371, 3.008], [8.813, 0.106, 13.324], [0.419, 2.533, 8.826], [8.758, 7.147, 12.613], [11.267, 3.895, 8.087], [8.145, 13.365, 9.715], [14.573, 4.939, 1.882], [8.069, 12.349, 1.198], [12.431, 13.974, 12.14], [14.022, 14.158, 1.071], [11.245, 14.341, 1.363], [13.514, 11.324, 14.949], [9.182, 11.353, 13.48], [5.162, 9.589, 2.831], [1.864, 1.219, 1.99], [3.261, 4.678, 0.163], [9.859, 0.472, 6.56], [1.482, 13.687, 12.68], [1.229, 7.224, 12.872], [5.484, 0.627, 7.264], [0.688, 9.938, 7.053], [1.545, 14.097, 6.299], [13.072, 13.113, 8.636]]}}, "structure_relaxed_by_dft": {"cubic_cell_side_angstrom": 14.979, "positions_angstrom": {"Ga": [[7.944, 0.643, 8.39], [12.709, 6.978, 5.292], [2.838, 11.067, 8.223], [14.922, 3.774, 4.272], [9.941, 8.899, 14.213], [6.238, 6.837, 8.973], [1.027, 3.181, 0.586], [1.952, 6.239, 1.949], [0.98, 9.265, 4.41], [7.174, 5.906, 5.282], [14.486, 0.091, 13.537], [12.692, 8.943, 11.351], [3.96, 9.453, 0.438], [7.37, 14.789, 0.418], [5.485, 11.941, 1.729], [10.9, 5.577, 12.151], [3.026, 12.472, 4.718], [14.377, 12.11, 12.399], [10.772, 3.786, 5.489], [13.607, 3.329, 7.169], [8.837, 8.565, 10.41], [4.214, 14.89, 9.514], [14.492, 12.289, 6.605], [3.141, 7.434, 10.975], [9.413, 2.589, 13.774], [11.951, 10.044, 4.818], [11.218, 13.127, 6.813], [6.752, 7.965, 1.489], [6.132, 13.534, 5.71], [11.375, 12.789, 14.196]], "Sn": [[4.91, 3.545, 9.102], [8.323, 3.888, 2.045], [6.207, 1.602, 12.459], [0.027, 4.985, 10.977], [8.622, 13.596, 4.665], [4.523, 2.406, 1.984]], "Te": [[5.67, 8.002, 14.127], [4.731, 13.988, 3.389], [3.89, 11.932, 14.698], [14.739, 5.578, 6.208], [11.073, 5.683, 3.81], [10.495, 3.069, 11.42], [8.018, 1.061, 2.583], [12.156, 8.811, 7.094], [5.163, 5.762, 11.139], [5.005, 6.091, 6.84], [12.469, 6.564, 10.275], [2.307, 2.641, 4.618], [1.908, 13.539, 9.04], [1.282, 6.976, 9.288], [11.139, 2.978, 0.719], [8.119, 3.448, 5.354], [4.863, 0.392, 14.762], [14.804, 10.276, 10.695], [12.733, 12.564, 4.636], [13.597, 8.588, 3.321], [10.602, 10.486, 10.633], [7.24, 3.944, 14.238], [8.663, 7.882, 6.197], [4.712, 11.231, 6.347], [1.479, 8.418, 0.489], [3.948, 10.025, 10.58], [12.569, 8.628, 13.985], [7.86, 2.924, 9.887], [6.446, 9.483, 9.31], [2.562, 7.152, 4.3], [8.836, 6.466, 8.742], [14.737, 2.627, 13.37], [6.053, 5.775, 2.881], [5.824, 13.628, 11.198], [9.147, 11.461, 6.759], [11.859, 5.463, 14.59], [12.994, 2.032, 4.872], [2.554, 3.985, 7.528], [3.471, 1.919, 11.065], [9.359, 10.145, 4.133], [9.367, 8.124, 1.643], [1.475, 11.365, 3.012], [8.795, 0.13, 13.221], [0.503, 2.497, 8.833], [8.739, 7.125, 12.594], [11.269, 3.836, 8.03], [8.1, 13.368, 9.701], [14.58, 4.968, 1.972], [8.065, 12.301, 1.114], [12.437, 14.007, 12.117], [14.067, 14.086, 1.043], [11.326, 14.387, 1.31], [13.527, 11.281, 14.906], [9.184, 11.352, 13.415], [5.161, 9.589, 2.896], [1.752, 1.202, 2.159], [3.275, 4.587, 0.296], [9.888, 0.483, 6.561], [1.499, 13.64, 12.522], [1.291, 7.33, 12.845], [5.468, 0.696, 7.291], [0.652, 9.905, 7.065], [1.493, 14.097, 6.245], [13.064, 13.112, 8.592]]}}, "run_times": ["melt and quench on a learned NEP in LAMMPS, and an anneal on PET-MAD-S 1.6, 6 runs (100 atoms): 936 to 1,015 s each on 4 vCPUs (AMD EPYC).", "r²SCAN+rVV10 relaxation in VASP, 6 runs (100 atoms): 680 to 2,081 s each on 16 vCPUs (AMD EPYC).", "r²SCAN response to a field in VASP, with no result, 3 runs: 133 to 152 s each on 16 vCPUs (AMD EPYC).", "r²SCAN+rVV10 elastic constants in VASP, 6 runs (100 atoms): 993 to 2,296 s each on 16 vCPUs (AMD EPYC, Intel Xeon).", "HSE06 levels in VASP, 4 runs (100 atoms): 196 to 372 s each on 16 vCPUs (AMD EPYC, Intel Xeon).", "r²SCAN optical spectrum in VASP, 4 runs (100 atoms): 503 to 1,000 s each on 16 vCPUs (AMD EPYC, Intel Xeon).", "r²SCAN response to a field in VASP (100 atoms): 3,229 s on 16 vCPUs (AMD EPYC).", "r²SCAN+rVV10 force constants in VASP (100 atoms): 733 s on 16 vCPUs (AMD EPYC)."]}